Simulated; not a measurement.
{"formula": "C11H13CuN5O4", "space_group": "P-1", "property": "Bader charges", "method": {"name": "r²SCAN+rVV10, with Bader's analysis of the density", "program": "our DFT code", "known_error": "In our tests on over 100 crystals, our DFT code's and VASP's mean charges of an element differed by 0.01 e in the median, and by about 0.3 e at most, in perchlorates, where our DFT code's match a calculation with all the electrons."}, "notes": ["Sites are numbered by element in the order of the structure's list, and are given only where an element's atoms differ by 0.05 e or more.", "A Bader charge is not an oxidation state: in a salt it's usually smaller, and in an alloy it also counts how the atoms share the space.", "Our own script averages the atoms' charges, and gives any maximum of the density on a bond between two like atoms of a non-metal or metalloid to those atoms.", "The remaining notes are on the crystal's structure and ground state.", "r²SCAN binds monovalent Cu in oxides too weakly against divalent Cu and the metal, by about 0.1 eV for each Cu atom in our test against measurement. So it makes Cu₂O unstable against CuO and Cu, though the real one is stable.", "Without a U, the gap in r²SCAN+rVV10 of a compound with moments on an open d shell can be several times too narrow.", "r²SCAN+rVV10 can choose the wrong magnetic order, or give one to a crystal that really has none."], "structure": {"cell": {"a": 7.845, "b": 8.466, "c": 10.969, "alpha": 69.05, "beta": 76.42, "gamma": 66.3}, "sites": [["Cu", "2i", 0.0003, 0.361, 0.1015], ["C", "2i", 0.0883, 0.9777, 0.7388], ["C", "2i", 0.1083, 0.8256, 0.4032], ["C", "2i", 0.13, 0.2797, 0.6309], ["C", "2i", 0.1423, 0.9879, 0.3523], ["C", "2i", 0.2137, 0.5722, 0.0981], ["C", "2i", 0.2884, 0.9954, 0.4025], ["C", "2i", 0.2931, 0.3085, 0.8934], ["C", "2i", 0.3313, 0.6998, 0.5337], ["C", "2i", 0.3507, 0.5984, 0.1584], ["C", "2i", 0.3671, 0.7844, 0.1004], ["C", "2i", 0.4832, 0.1999, 0.8409], ["O", "2i", 0.1584, 0.441, 0.1641], ["O", "2i", 0.1657, 0.6772, 0.9875], ["O", "2i", 0.224, 0.4722, 0.8278], ["O", "2i", 0.2229, 0.2302, 0.0027], ["N", "2i", 0.0172, 0.1099, 0.2624], ["N", "2i", 0.04, 0.1492, 0.6562], ["N", "2i", 0.1997, 0.6761, 0.4922], ["N", "2i", 0.3435, 0.1375, 0.363], ["N", "2i", 0.3789, 0.8468, 0.4957], ["H", "2i", 0.1306, 0.3557, 0.5274], ["H", "2i", 0.0569, 0.3739, 0.6886], ["H", "2i", 0.2014, 0.9222, 0.7992], ["H", "2i", 0.2331, 0.8883, 0.1165], ["H", "2i", 0.2742, 0.2075, 0.6538], ["H", "2i", 0.2743, 0.2525, 0.2959], ["H", "2i", 0.3111, 0.5679, 0.2646], ["H", "2i", 0.4093, 0.5863, 0.609], ["H", "2i", 0.401, 0.814, -0.0061], ["H", "2i", 0.4401, 0.1383, 0.4114], ["H", "2i", 0.4862, 0.4926, 0.1453], ["H", "2i", 0.497, 0.0583, 0.8694], ["H", "2i", 0.5005, 0.2524, 0.734]], "relaxed_in": "r²SCAN+rVV10", "starting_structure": "a measured one from the Crystallography Open Database"}, "values": {"mean_charges_e": {"Cu": 1.2, "C": 0.78, "O": -1.22, "N": -1.32, "H": 0.13}, "charges_of_unlike_sites_e": {"C1": 1.09, "C2": 1.01, "C3": 0.33, "C4": 0.46, "C5": 1.68, "C6": 1.14, "C7": 1.67, "C8": 1.18, "C9": -0.01, "C10": 0.04, "C11": 0.01, "N1": -1.27, "N2": -1.35, "N3": -1.3, "N4": -1.35, "N5": -1.32, "H1": 0.09, "H2": 0.08, "H3": 0.14, "H4": 0.04, "H5": 0.06, "H6": 0.5, "H7": 0.04, "H8": 0.08, "H9": 0.01, "H10": 0.5, "H11": 0.06, "H12": 0.05, "H13": 0.03}, "mean_basin_volumes_Å3": {"Cu": 9.3, "C": 7.3, "O": 15.0, "N": 15.2, "H": 5.9}}, "ground_state": {"method": "r²SCAN+rVV10", "program": "our DFT code", "energy_above_hull_meV_per_atom": 170, "magnetic_order": "antiferromagnetic"}, "notes_on_the_results": {"notes": ["The basins leave out 2% of the cell, where the density is under 0.001 electrons per bohr³."]}, "run_times": {"this_property": ["Our DFT code, r²SCAN+rVV10 single point with Bader charges (68 atoms, 80 k-points, spin-polarised): 3.1 min on 16 vCPUs (AMD EPYC)."]}}